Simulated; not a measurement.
{"formula": "Na3Cr3TaSe8", "space_group": "R-3m", "property": "plasma frequency and Fermi velocity", "method": {"name": "r²SCAN", "program": "The DFT code and BoltzTraP2 26.3.1", "known_error": "In our tests on 28 metals, its plasma frequencies missed the measured ones by 13% in the median and were mostly too high, most of all in the magnets Fe and FeSn, at 1.7 and 2.6 times the measured."}, "notes": ["BoltzTraP2 interpolated the bands from 4237 irreducible k-points. The sums over the Fermi surface are at 300 K, without spin–orbit coupling. The plasma frequency is Drude's, unscreened. All electrons are taken to have one mean free path λ, which isn't calculated. Correlations that make electrons heavier are left out.", "These are the figures of the magnetic order that is given, and can change much with that order.", "The remaining notes are on the crystal's structure and ground state.", "Without a U, r²SCAN can turn an insulating sulfide or selenide with moments into a metal, as r²SCAN did GaV₄S₈ in our tests, though most such metals had no gap in HSE06 either.", "r²SCAN can give a metal moments that are too large, or that the real one lacks, and can choose the wrong order."], "caution": "Some of these results are doubtful; see the notes after them.", "values": {"plasma_frequency_eV": 1.82, "rms_fermi_velocity_1e5_m_per_s": 4.12, "resistivity_times_mean_free_path_1e-16_ohm_m2": 62.0, "lowest_plasma_frequency_eV": 0.18, "highest_plasma_frequency_eV": 2.23, "resistivity_times_mean_free_path_along_best_axis_1e-16_ohm_m2": 41.5, "resistivity_times_mean_free_path_along_worst_axis_1e-16_ohm_m2": null, "spin_polarisation_of_current_percent": 100}, "structure": {"cell": {"a": 7.484, "c": 20.628}, "sites": [["Na", "9d", 0.5, 0, 0.5], ["Cr", "9e", 0.5, 0, 0], ["Ta", "3a", 0, 0, 0], ["Se", "6c", 0, 0, 0.2656], ["Se", "18h", 0.1646, 0.8354, 0.5979]], "relaxed_in": "r²SCAN", "starting_structure": "a calculated one from the Alexandria database"}, "ground_state": {"method": "r²SCAN", "program": "dft", "energy_above_hull_meV_per_atom": 40, "magnetic_order": "ferromagnetic", "kind_of_order_is_decided_in_this_method": false}, "notes_on_the_results": {"notes": ["The plasma frequency is 2.23 eV in the ab plane and 0.18 along c, with a root mean square of 1.82.", "The resistivity times λ is 41.5 × 10⁻¹⁶ Ω m² in the ab plane and 5100 along c, with a harmonic mean of 62.0. A product of over 999 isn't given as a value, since it is only rough, and the k-mesh's noise can make it far too low.", "The mean plasma frequency is 1.82 eV for the majority spin and 0.00 eV for the minority spin, which add in squares. In these sums the two spins have 0.17 and 0.00 states per eV and atom. With one relaxation time, the current's spin polarisation is 100%, in favour of the majority spin.", "A plasma frequency under 0.2 eV may be mostly the k-mesh's noise.", "The remaining notes are on the crystal's structure and ground state.", "The magnetic order is undecided, since the lowest states are too close to rank with confidence.", "The Ta ions lie on a symmetry axis and, by a rough count from the net moment, may have their d level partly filled, and no run started from a Jahn–Teller distortion that alternates from ion to ion. So r²SCAN could have missed a gap that needs such a distortion, or an order of the orbitals or charges.", "The ground state's Fermi level lies about 0.4 eV above a gap of about 0.6 eV, with 1 electron between them for every 15 atoms."]}, "run_times": {"this_property": ["r²SCAN single point with band energies, 20 runs (15 atoms, 400 k-points, spin-polarised): from 16 s (bands at 32 k-points) to 3.5 min (bands at 320 k-points) on 16 vCPUs, summing to 39 min.", "BoltzTraP2, band interpolation and Boltzmann transport, 5 runs (15 atoms, 7 bands): from 2 s (32 irreducible k-points) to 12 s (1,469 irreducible k-points) on 4 vCPUs (AMD EPYC), summing to 21 s.", "BoltzTraP2, band interpolation and Boltzmann transport (15 atoms, 7 bands, 4,237 irreducible k-points): 65 s on 32 vCPUs (AMD EPYC).", "Together these used 11 vCPU-hours."]}}